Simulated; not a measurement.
{"formula": "CrFeRh2", "space_group": "I-4m2", "property": "magnetic ground state among collinear orders", "method": {"name": "r²SCAN", "program": "dft", "known_error": "On metals of V to Ni other than oxides and halides in our tests, it told rightly whether a magnet has a net moment or is an antiferromagnet in 82 of 96, made strong magnets' net moments 14% too large on average, and gave moments to 13 of 22 that have no magnetic order. Its competing phases and elements may have used any of our builds. Put on one zero, their energies agreed within 0.13 meV per atom in nine of ten, but about one magnetic run in fifty ended in another state."}, "notes": ["The moments are spins alone, and a site's is that within a sphere whose radius is about 0.4 of its atom's shortest bond.", "A label such as Rh1 counts that element's sites, in the structure's order.", "The polarisation is averaged over about 0.1 eV.", "Moments that are too large can reverse the polarisation's sign, as they do in iron.", "r²SCAN puts the magnetic metals Cr, Fe and Co too low in energy beside many of their compounds, so one that has been made can seem unstable, most of all where that element is among its competing phases.", "In our tests r²SCAN made most magnetic metals' net moments too large, a few by over half. A weak moment can be several times too large, and even a large one may not be real."], "caution": "Some of these results are doubtful; see the notes after them.", "structure": {"cell": {"a": 3.742, "c": 7.697}, "sites": [["Cr", "2a", 0, 0, 0], ["Fe", "2c", 0, 0.5, 0.25], ["Rh", "2b", 0, 0, 0.5], ["Rh", "2d", 0, 0.5, 0.75]], "relaxed_in": "r²SCAN", "starting_structure": "a calculated one from the Alexandria database"}, "values": {"magnetic_order": "ferrimagnetic", "kind_of_order_is_decided_in_this_method": true, "net_moment_μB_per_formula_unit": 0.95, "magnetisation_T": 0.21, "site_moments_μB": {"Cr": -3.04, "Fe": 3.2, "Rh1": 0.52, "Rh2": 0.69}, "spin_polarisation_at_fermi_level_percent": 18, "list_of_orders": [{"order": "the ground state's order (spins opposed in all of the Cr–Fe pairs at 2.71 Å, none of the Cr–Cr pairs at 3.68 Å and none of the Fe–Fe pairs at 4.76 Å)", "energy_meV_per_magnetic_atom": -292}, {"order": "spins opposed in half of the Cr–Fe pairs at 2.71 Å, none of the Cr–Cr pairs at 3.68 Å and all of the Fe–Fe pairs at 4.76 Å", "energy_meV_per_magnetic_atom": -189}, {"order": "spins opposed in half of the Cr–Fe pairs at 2.71 Å, all of the Cr–Cr pairs at 3.68 Å and none of the Fe–Fe pairs at 4.76 Å", "energy_meV_per_magnetic_atom": -188}, {"order": "parallel spins", "energy_meV_per_magnetic_atom": 0}]}, "ground_state": {"method": "r²SCAN", "program": "dft", "energy_above_hull_meV_per_atom": 75}, "notes_on_the_results": {"notes": ["By their coarse meshes of k-points, the list's energies can be several meV off.", "Another structure of this formula, one from OQMD in space group I4/mmm, lies 60 meV per atom below the crystal.", "Spins are opposed in all of the Cr–Fe pairs at 2.68 Å and in none of the Cr–Cr pairs at 3.74 Å.", "This is the lowest state found from ten collinear starts. The list's distances and energies, per Cr or Fe atom, are from rougher runs with fewer k-points, on the structure relaxed from parallel spins. With the two compared states relaxed and with the full k-points, this state lies 316 meV per Cr or Fe atom below parallel spins. The list leaves out further states, from −178 up."]}}